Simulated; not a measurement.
{"formula": "GaAl3O6", "space_group": "P-1", "property": "core-level binding energy in X-ray photoemission", "of": {"line": "Ga 2p3/2"}, "method": {"name": "HSE06 without the valence electrons' spin–orbit coupling, with a core electron taken out of one atom in a supercell of 80 atoms, and the valence electrons relaxed (ΔSCF)", "program": "dft", "known_error": "In our tests without moments, this calculation in HSE06 put 15 measured lines of elements past Ti too low by 0.4 to 2.8 eV, so only differences between one element's crystals should be set against measurements."}, "notes": ["The hole leaves the supercell charged. The DFT code adds 0.71 eV for its periodic images, with the electrons' permittivity of 3.1 to 3.2 that it gives in r²SCAN.", "Counted from the valence band's top, an energy tells as much of that top as of the atom's charge, and a spectrum that is counted from the Fermi level would lie higher.", "The energies are the calculation's own, with no measured line to set their scale. In the supercell, the DFT code's search for a lower state of the electrons was off. Satellites, vibrations and surfaces are left out.", "The remaining notes are on the crystal's structure and ground state.", "The gap in r²SCAN is typically 20 to 30% too narrow, by our tests."], "structure": {"cell": {"a": 5.67, "b": 5.864, "c": 6.13, "alpha": 76.17, "beta": 76.28, "gamma": 89.99}, "sites": [["Ga", "2i", 0.2041, 0.2051, 0.181], ["Al", "2i", 0.2035, 0.7043, 0.1822], ["Al", "2i", 0.3173, 0.0799, 0.6822], ["Al", "2i", 0.3179, 0.579, 0.6813], ["O", "2i", 0.1093, 0.3299, 0.6803], ["O", "2i", 0.1165, 0.8329, 0.6678], ["O", "2i", 0.2577, 0.5078, 0.003], ["O", "2i", 0.2586, 0.9907, 0.0034], ["O", "2i", 0.433, 0.6613, 0.3453], ["O", "2i", 0.4389, 0.1643, 0.3518]], "relaxed_in": "r²SCAN", "starting_structure": "an ordered model of a disordered alloy, made by putting other elements into a structure from the Materials Project or the Crystallography Open Database and relaxing it with the learned potential PET-OMat"}, "values": {"binding_energy_from_the_valence_band_top_eV": 1112.25, "counted_from": "the valence band's top"}, "ground_state": {"method": "r²SCAN", "program": "dft", "energy_above_hull_meV_per_atom": 12, "magnetic_order": "none"}, "notes_on_the_results": {"notes": ["The same calculation in plain r²SCAN gives 1118.50 eV. Part of that difference is the core's own, and alike in all of the element's crystals."]}, "run_times": {"this_property": ["HSE06 single point (20 atoms, 24 k-points): 15 s on 16 vCPUs (AMD EPYC).", "r²SCAN DFPT permittivity and Born charges with their ground state (20 atoms, 48 k-points, further k-points of its own for the field's response): 11 s on 16 vCPUs (AMD EPYC).", "pydefect, image-charge correction: 2 s on 4 vCPUs (Intel Xeon).", "HSE06 ΔSCF core-level binding energy from a ground state and a spin-polarised core-hole run (80 atoms, 6 k-points): 36 min on 16 vCPUs (Intel Xeon).", "r²SCAN single point (20 atoms, 24 k-points): 6 s on 4 vCPUs (AMD EPYC).", "r²SCAN ΔSCF core-level binding energy from a ground state and a spin-polarised core-hole run (80 atoms, 6 k-points): 67 s on 16 vCPUs (AMD EPYC).", "Together these used 10 vCPU-hours."]}}